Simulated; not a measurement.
{"formula": "Rb2UTe4", "space_group": "I4/mmm", "property": "band gap", "method": {"name": "HSE06, without phonons or spin–orbit coupling", "program": "dft", "known_error": "In our tests HSE06 left no gap in two magnets that are measured to have one of about 1 eV or more."}, "notes": ["The calculation keeps the crystal's symmetry, so it could miss a gap that needs orbitals or charges to order, or atoms to pair.", "The remaining notes are on the crystal's structure and ground state.", "A partly filled 5f shell has several states in r²SCAN, and a calculation can end in one that is up to 0.1 eV per atom above the lowest, with another gap and another ranking of the magnetic orders. In our tests, r²SCAN's volumes for metals with moments on uranium ran from 4% too small to 7% too large.", "DFT can miss strong correlation in the 5f bands of uranium, so the real states at the Fermi level may be quite different.", "r²SCAN+rVV10 can give a metal moments that are too large, or that the real one lacks, and can choose the wrong order."], "caution": "Some of these results are doubtful; see the notes after them.", "structure": {"cell": {"a": 5.842, "c": 18.131}, "sites": [["Rb", "4e", 0, 0, 0.3588], ["U", "2a", 0, 0, 0], ["Te", "4c", 0, 0.5, 0], ["Te", "4e", 0, 0, 0.1585]], "relaxed_in": "r²SCAN+rVV10", "starting_structure": "a calculated one from the Alexandria database"}, "values": {"band_gap_eV": 0.0}, "ground_state": {"method": "r²SCAN+rVV10", "program": "dft", "energy_above_hull_meV_per_atom": 156, "band_gap_eV": 0.0, "band_gap_with_spin_orbit_eV": 0.0, "magnetic_order": "antiferromagnetic", "kind_of_order_is_decided_in_this_method": false}, "notes_on_the_results": {"notes": ["HSE06's state is the lower of two that were found with the d or f orbitals filled differently, by 12 meV per atom.", "The remaining notes are on the crystal's structure and ground state.", "The ground state's moments on uranium are the spins alone, without the orbital moments that spin–orbit coupling brings. The real moments on uranium, and their order, may be quite different, and in many such metals they vanish.", "The magnetic order is undecided, since the lowest states are too close to rank with confidence.", "Spin–orbit coupling takes the ground state's density of states at the Fermi level from 0.24 to 0.50 per eV per atom. So large a change may come from a sharp peak, and is then unreliable."]}, "run_times": {"this_property": ["HSE06 single point with band energies, 4 runs (14 atoms, 36 k-points, bands at 8 k-points, spin-polarised): 14 to 24 min each on 32 vCPUs (Intel Xeon), summing to 83 min.", "PBEsol+U single point, 3 runs (14 atoms, 9 k-points, spin-polarised): 29 to 42 s each on 4 vCPUs (Intel Xeon), summing to 1.7 min.", "PBEsol+U search for the lowest filling of the orbitals (14 atoms, 9 k-points, spin-polarised, light settings): 15 min on 4 vCPUs (Intel Xeon).", "Together these used 45 vCPU-hours."]}}